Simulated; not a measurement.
{"formula": "Sc2Ni5GaB2", "space_group": "P4/mbm", "property": "orbital make-up of the electronic states", "method": {"name": "r²SCAN, with Löwdin's projections of the states", "program": "our DFT code", "known_error": "In our tests on 61 crystals, our DFT code and VASP agreed within 0.05 eV on a centre and 1 point on a share nine times in ten, but another choice of orbitals often changes a share by 10 to 60% of itself, and typically moves a centre by 0.1 eV, or by 0.3 for an early metal's d and 0.7 for a metal's p."}, "notes": ["Our DFT code projects the states on free atoms' orbitals, made orthogonal by Löwdin's method, and our own script averages over energy, so counts and shares are approximate.", "A shell's centre is the mean energy of the middle 80% of its filled states, over all its element's atoms, and its marks are the means around their 10% and 90% points. Its count includes its share of the bonds, so a formally empty shell has one too.", "Energies are from the Fermi level, and states are counted down to −12 eV, or −17 for Sc 3d, Ga 4s, Ga 4p and B 2p. A shell may have gaps between its marks, so its centre is a mean and needn't be a level. Weight in a distant band can pull a mark far out, and the centre too.", "Densities of states are of both spins, and are converged to about 5%, except beside narrow peaks and in dips. Those at the Fermi level are averaged over about 0.1 eV, so beside a steep edge they take in its tail.", "The rest of the states lies in shells that aren't named, such as most elements' outer s, or in no orbital, as between the atoms. Most metals' empty p shells aren't projected on, so their neighbours' counts and shares take in part of that weight.", "The d shell of Sc is wide enough to take in part of the neighbours' states, so its weight in the filled states and at the Fermi level can be too high."], "structure": {"cell": {"a": 8.713, "c": 3.033}, "sites": [["Sc", "4g", 0.1785, 0.6785, 0], ["Ni", "2c", 0, 0.5, 0.5], ["Ni", "8j", 0.0673, 0.2251, 0.5], ["Ga", "2a", 0, 0, 0], ["B", "4g", 0.3825, 0.8825, 0]], "relaxed_in": "r²SCAN", "starting_structure": "a calculated one from the Alexandria database"}, "values": {"filled_shells": {"Sc 3d": {"electrons_per_atom": 1.9, "centre_eV": -2.89, "lower_mark_eV": -6.6, "upper_mark_eV": -0.4}, "Ni 3d": {"electrons_per_atom": 8.8, "centre_eV": -2.68, "lower_mark_eV": -4.4, "upper_mark_eV": -1.4}, "Ga 4s": {"electrons_per_atom": 1.2, "centre_eV": -7.33, "lower_mark_eV": -9.5, "upper_mark_eV": -4.0}, "Ga 4p": {"electrons_per_atom": 2.6, "centre_eV": -3.67, "lower_mark_eV": -7.2, "upper_mark_eV": -1.1}, "B 2p": {"electrons_per_atom": 2.8, "centre_eV": -4.42, "lower_mark_eV": -6.8, "upper_mark_eV": -1.3}}, "states_at_the_fermi_level_per_eV_per_atom": 0.66, "mean_states_per_eV_per_atom_in_ranges_from_the_fermi_level": {"−1.5 to 0 eV": 0.46, "−0.3 to 0 eV": 0.61, "0 to 0.3 eV": 0.64, "0 to 1.5 eV": 0.56}, "shares_at_the_fermi_level_percent": {"Ni 3d": 46, "Sc 3d": 19, "B 2p": 11, "Ga 4p": 4, "Ga 4s": 1, "the rest": 20}, "states_at_the_fermi_level_per_eV_per_atom_of_its_element": {"Sc 3d": 0.61, "Ni 3d": 0.6, "Ga 4s": 0.05, "Ga 4p": 0.24, "B 2p": 0.37}}, "ground_state": {"method": "r²SCAN", "program": "our DFT code", "energy_above_hull_meV_per_atom": 53, "magnetic_order": "none"}, "notes_on_the_results": {"notes": ["Within 1.5 eV of the Fermi level the density of states, per eV and atom and averaged over about 0.1 eV, is highest (0.81) at +0.90 eV. It stays above half of that from −0.62 to +1.08 eV. Within 1.5 eV of the Fermi level it is lowest (0.17) at +1.35 eV."]}, "run_times": {"this_property": ["Our DFT code, r²SCAN single point with density of states (20 atoms, 192 k-points, 1,408-point k-mesh for the density of states): 86 s on 16 vCPUs (Intel Xeon)."]}}